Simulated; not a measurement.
{"formula": "Zr5Ti", "space_group": "P-62m", "property": "optical response and colour of a metal", "method": {"name": "r²SCAN", "program": "dft", "known_error": "In our tests on 21 metals, its reflectance near 633 nm missed the measured one by 4 percentage points in the median, but by 19 to 28 in copper, TiN and AuAl₂, and in an earlier test by 38 in VN."}, "notes": ["The spectrum is that of independent particles, without local fields or spin–orbit coupling. The free electrons' damping isn't calculated, but taken as 0.1 eV. The transitions between bands are smeared by 0.1 eV, and their lifetimes, which would smooth peaks and dips, are left out.", "A reflectance is a flat surface's at normal incidence, and the colour is that of its mirror reflection in daylight. They and ε are means over polarisations. The film is free-standing and has that mean ε, and the sunlight is AM1.5G. The sphere is far smaller than the wavelength, and a value for a range is a mean over photon energy.", "The lowest plasmon is taken as the first energy at which ε₁ rises through zero with an ε₂ under 2, or under 5 if that zero is sharp. The strongest peak of energy loss can lie far higher. Over 8 eV ε₁ often grazes zero, so the plasmon can be many eV wide, and another zero could have counted. Its energy hasn't been tested against measurement."], "structure": {"cell": {"a": 5.546, "c": 5.056}, "sites": [["Zr", "2c", "1/3", "2/3", 0], ["Zr", "3g", 0.3184, 0, 0.5], ["Ti", "1a", 0, 0, 0]], "relaxed_in": "r²SCAN", "starting_structure": "a calculated one from the Alexandria database"}, "values": {"unscreened_plasma_energy_of_free_electrons_eV": 2.7, "least_unscreened_plasma_energy_over_polarisations_eV": 2.52, "polarisation_of_plasmon_and_onset": "along c", "lowest_plasmon_eV": 9.42, "interband_onset_eV": null, "reflectance_percent": {"450 nm": 63, "550 nm": 63, "633 nm": 61, "650 nm": 61}, "permittivity_at_633_nm": {"ε1": -2.0, "ε2": 28}, "interband_ε2": {"0.5 eV": 80, "0.75 eV": 58, "1 eV": 51, "1.25 eV": 42, "1.5 eV": 38, "2 eV": 28, "3 eV": 16, "5 eV": 8.1}, "plasmonic_quality_−ε1/ε2_at_633_nm": 0.07, "colour_CIELAB": {"L*": 83, "a*": -1, "b*": 0, "C*": 1}, "sunlight_absorbed_by_an_opaque_piece_percent": 37, "daylight_through_a_10_nm_film_percent": 16, "width_of_hyperbolic_range_eV": 0.0, "absorption_of_a_small_sphere_in_water_um2_per_um3": {"400 to 700 nm": 12, "700 to 1350 nm": 3.6}, "mean_interband_ε2_from_800_to_2500_nm": 52}, "ground_state": {"method": "r²SCAN", "program": "dft", "energy_above_hull_meV_per_atom": 37, "magnetic_order": "none"}, "notes_on_the_results": {"notes": ["The free electrons' plasma energy is 2.70 eV (2.5 across c and 3.0 along c). The plasmon is given for light polarised along c, where the crystal conducts best. That polarisation's ε₁ first rises through zero at 0.35 eV, but with an ε₂ of 111 that is too damped to count as a plasmon. The lowest zero that is sharp, or has little loss, is the plasmon at 9.42 eV.", "For light polarised along c, the ε₂ of the transitions between bands is already over 1 at 0.3 eV, the lowest energy that is looked at, so no onset is given. A clear window, in which it stays under 1 just above the plasmon, is looked for only where the plasmon lies under 5 eV.", "At 633 nm, by axis, ε is 2.6 + 28i across c and −11 + 28i along c. Depending on the polarisation, it reflects 58% across c and 67% along c, a contrast of 9 points.", "The absorption of a small sphere of it in water has no strong, clear peak between 0.5 and 5 eV, but rises to 63 μm² per μm³ by 5 eV. The sphere's plasmon needs ε₁ near −3.5 and a small ε₂.", "From 1.37 eV to 2.16 eV, ε₁ is negative for one polarisation and positive for another, and that is the widest of several such stretches. But to count as hyperbolic it has to be larger in size than ε₂ in both, and no such range is 0.05 eV wide. Within that stretch it comes nearest at 1.68 eV, where ε is 3.8 + 29i across c and −16 + 32i along c."]}, "run_times": {"this_property": ["r²SCAN single point with independent-particle optics (6 atoms, 576 k-points, 107 bands, k·p interpolation between the k-points): 76 s on 4 vCPUs (Intel Xeon)."]}}